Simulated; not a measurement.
{"formula": "La3Pt2P4", "space_group": "C2/m", "property": "optical response and colour of a metal", "method": {"name": "r²SCAN", "program": "dft", "known_error": "In our tests on 21 metals, its reflectance near 633 nm missed the measured one by 4 percentage points in the median, but by 19 to 28 in copper, TiN and AuAl₂, and in an earlier test by 38 in VN."}, "notes": ["The spectrum is that of independent particles, without local fields or spin–orbit coupling. The free electrons' damping isn't calculated, but taken as 0.1 eV. The transitions between bands are smeared by 0.1 eV, and their lifetimes, which would smooth peaks and dips, are left out.", "A reflectance is a flat surface's at normal incidence, and the colour is that of its mirror reflection in daylight. They and ε are means over polarisations. The film is free-standing and has that mean ε, and the sunlight is AM1.5G. The sphere is far smaller than the wavelength, and a value for a range is a mean over photon energy. The dip is the lowest clear local minimum from 390 to 750 nm, and its place is only rough.", "r²SCAN misplaces the f levels of La, so the transitions from or to them are unreliable.", "The lowest plasmon is taken as the first energy at which ε₁ rises through zero with an ε₂ under 2, or under 5 if that zero is sharp. The strongest peak of energy loss can lie far higher. Over 8 eV ε₁ often grazes zero, so the plasmon can be many eV wide, and another zero could have counted. Its energy hasn't been tested against measurement."], "structure": {"cell": {"a": 11.018, "b": 4.236, "c": 8.144, "beta": 97.11}, "sites": [["La", "2a", 0, 0, 0], ["La", "4i", 0.3341, 0, 0.3284], ["Pt", "4i", 0.3908, 0, 0.7192], ["P", "4i", 0.061, 0, 0.3934], ["P", "4i", 0.2759, 0, 0.9468]], "relaxed_in": "r²SCAN", "starting_structure": "a calculated one from the Alexandria database"}, "values": {"unscreened_plasma_energy_of_free_electrons_eV": 2.8, "least_unscreened_plasma_energy_over_polarisations_eV": 2.39, "polarisation_of_plasmon_and_onset": "in the direction in which the crystal conducts best", "lowest_plasmon_eV": 14.91, "interband_onset_eV": null, "reflectance_percent": {"450 nm": 39, "550 nm": 39, "633 nm": 44, "650 nm": 45}, "permittivity_at_633_nm": {"ε1": 3.8, "ε2": 14}, "dip_in_reflectance": {"wavelength_nm": 430, "reflectance_percent": 38}, "interband_ε2": {"0.5 eV": 49, "0.75 eV": 26, "1 eV": 23, "1.25 eV": 20, "1.5 eV": 20, "2 eV": 13, "3 eV": 12, "5 eV": 7.6}, "colour_CIELAB": {"L*": 69, "a*": 3, "b*": 1, "C*": 3}, "sunlight_absorbed_by_an_opaque_piece_percent": 51, "daylight_through_a_10_nm_film_percent": 33, "width_of_hyperbolic_range_eV": 0.0, "absorption_of_a_small_sphere_in_water_um2_per_um3": {"400 to 700 nm": 14, "700 to 1350 nm": 6.8}, "mean_interband_ε2_from_800_to_2500_nm": 25}, "ground_state": {"method": "r²SCAN", "program": "dft", "energy_above_hull_meV_per_atom": 127, "magnetic_order": "none"}, "notes_on_the_results": {"notes": ["The free electrons' plasma energy is 2.80 eV (3.1 along b, 2.9 at 33° from c and 2.4 at 26° from a). The plasmon is given for light polarised in the direction in which the crystal conducts best. That polarisation's ε₁ first rises through zero at 1.25 eV, but with an ε₂ of 22 that is too damped to count as a plasmon. The lowest zero that is sharp, or has little loss, is the plasmon at 14.91 eV.", "Up to 8 eV, the mean ε₂ of the transitions between bands has a local peak of 14 at 3.4 eV. For light polarised in the direction in which the crystal conducts best, the ε₂ of the transitions between bands is already over 1 at 0.3 eV, the lowest energy that is looked at, so no onset is given. A clear window, in which it stays under 1 just above the plasmon, is looked for only where the plasmon lies under 5 eV.", "At 633 nm, by axis, ε is −0.63 + 6.5i at 34° from a, 3.6 + 14i along b and 8.5 + 21i at 27° from c. Depending on the polarisation, the reflectance runs from 37 to 50%, a contrast of 12 points by the unrounded values.", "The absorption of a small sphere of it in water has no strong, clear peak between 0.5 and 5 eV, but rises to 52 μm² per μm³ by 5 eV. The sphere's plasmon needs ε₁ near −3.5 and a small ε₂.", "From 5.81 eV to 7.78 eV, ε₁ is negative for one polarisation and positive for another, and that is the widest of several such stretches. But to count as hyperbolic it has to be larger in size than ε₂ in both, and no such range is 0.05 eV wide. Within that stretch it comes nearest at 6.64 eV, where ε is −1.4 + 7.6i along b and 1.4 + 7.5i at 29° from a."]}, "run_times": {"this_property": ["r²SCAN single point with independent-particle optics (9 atoms, 320 k-points, 80-point k-mesh for the optics, 145 bands, k·p interpolation between the k-points): 2.9 min on 4 vCPUs (Intel Xeon)."]}}